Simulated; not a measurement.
{"material": "amorphous SiO₂/largely crystalline HfO₂ with an oxide layer of 50% La and 50% Zr", "family": "dipole layers between amorphous silica and largely crystalline hafnia", "design": {"dopant": "Zr", "codopant": "La", "share": 50}, "added_cations_1e14_per_cm2": {"La": 3.63, "Zr": 3.63}, "method": "Learned potentials made this structure. NEP89 quenched the two films, and PET-MAD relaxed them, and then, with every mass set to 25 u, melted the middle of the stack at 5000 K, held it at 3200 K for 4.5 ps, cooled it to 1400 K in 9 ps and then to 100 K, and relaxed it. r²SCAN at 500 eV (PAW, Γ point, dipole correction) then relaxed it for up to 12 steps, towards 0.12 eV/Å. Atoms tagged 0 stayed where the potentials put them, and those tagged 2 moved as one body. The undoped stacks' and crystalline oxides' values were calculated beforehand in the DFT code, with the same PAW files. A threshold shift is the vacuum step of a blank, which is the same stack with a layer of HfO₂, less this stack's.", "check_against_measurements": "This method missed its check: for six elements, differences between mean shifts were 0.32 V off, where 0.25 was allowed and predicting no change gives 0.44. That supports a large change's direction, and not its size. The other quantities are unchecked. No measured shift was compared for Zr.", "limits": "There is no silicon channel, gate metal or fixed charge, and the layer was put at the interface by hand. The potentials have no explicit long-range electrostatics. PET-MAD's energies favour large dipoles more than r²SCAN's do, so it probably exaggerates differences between layers. The slab's free faces can set its gap. The melt's height is fixed by an assumed volume for each oxide, which the added thickness mostly repeats.", "note": "This is one small glass. Its step scatters from glass to glass by 0.6 to 1.2 V, depending on the layer, so only the mean of many is a prediction. A state's shares are as the DFT code divides it among the atoms, and another division would give other shares.", "zero_of_the_shifts": "The blank only adds HfO₂ to HfO₂, which should shift nothing, yet its vacuum step lies 0.26 ± 0.05 V from that of the stack with no layer, for an unknown cause. So the zero of these shifts is unsure by about that much, and those from the blank were mostly more negative than the measured ones.", "threshold_shift_of_all_cells_V": {"mean": -0.437, "standard_error": 0.067, "cells": 128, "mean_from_the_stack_with_no_layer": -0.173}, "r2SCAN": {"vacuum_step_hafnia_less_silica_eV": -0.172, "slab_gap_eV": 3.856, "highest_filled_state_shares": {"O": 0.95, "Si": 0.0, "Hf": 0.04, "La": 0.0, "Zr": 0.01}, "lowest_empty_state_shares": {"O": 0.34, "Si": 0.06, "Hf": 0.0, "La": 0.58, "Zr": 0.02}, "threshold_shift_V": -1.724, "largest_force_left_eV_per_angstrom": 0.055, "dopants": {"La": {"effective_coordination_number": 4.58, "oxygen_bond_angstrom": 2.371, "share_of_its_oxygens_on_Si": 0.62, "share_of_its_oxygens_on_Hf": 0.44}, "Zr": {"effective_coordination_number": 5.43, "oxygen_bond_angstrom": 2.088, "share_of_its_oxygens_on_Si": 0.48, "share_of_its_oxygens_on_Hf": 0.64}}, "Si_O_Si_bridges": 38, "oxygens_on_one_Si": 20, "O_O_bonds": 0}, "structure_from_the_learned_potentials": {"cell_angstrom": [10.5, 10.5, 29.0], "elements": "O O O O Si Si O Si Si Si Si O O Si O O O O Si O O O Si O O O Si Si O Si Si Si Si O O O O Si O O O Si O Si O O O O Si O O O O O O Si Si O Si O O O O O Si O O O O Si O O Hf O O O O O O O O O O O O O O Hf O Hf O Hf O O Hf O O O O O Hf Hf O Hf O O O O O Hf O Hf Hf Hf O Hf O Hf O Hf O O O O O O Hf Hf Hf O Hf O O O Hf Hf Hf O O O O Hf Hf O O La La Zr Zr O O Zr O La O O O O O Zr O O La O O O", "tags": "1110011010111111010010010010010001010111011110111000001101001110101001011121111211222112221122121211212122222221122212121212111222121121211211121111111111111111111111", "positions_angstrom": [[1.43, 5.079, 11.194], [1.032, 3.817, 13.475], [4.489, 1.663, 11.808], [1.158, 9.436, 7.1], [10.282, 9.322, 7.906], [3.334, 4.382, 16.689], [1.973, 2.065, 15.29], [3.871, 9.848, 6.414], [2.107, 4.02, 12.249], [7.702, 5.45, 6.366], [3.81, 0.158, 9.305], [4.735, 7.202, 10.846], [0.9, 6.996, 9.984], [9.415, 9.446, 10.797], [5.948, 9.162, 12.341], [1.208, 7.142, 13.073], [6.388, 6.367, 6.167], [3.137, 9.805, 15.282], [8.786, 3.986, 8.759], [4.925, 8.612, 6.244], [10.245, 4.638, 9.122], [4.45, 1.598, 8.736], [5.206, 7.167, 6.927], [5.135, 1.758, 15.683], [5.641, 7.363, 8.492], [8.546, 9.056, 5.326], [6.737, 8.454, 13.569], [4.771, 2.083, 7.223], [7.656, 3.997, 5.631], [1.095, 5.376, 9.618], [1.164, 9.407, 5.488], [3.706, 4.853, 7.823], [9.131, 0.048, 5.729], [4.807, 5.009, 9.092], [3.899, 6.18, 6.887], [7.968, 3.347, 9.976], [9.299, 10.493, 7.359], [8.038, 6.905, 11.344], [6.49, 10.496, 16.934], [4.268, 4.647, 15.424], [9.624, 7.906, 7.446], [2.905, 1.344, 11.643], [5.893, 7.96, 14.791], [6.61, 1.508, 16.425], [4.908, 9.818, 10.176], [0.422, 7.996, 5.08], [2.593, 0.461, 10.274], [6.976, 6.017, 10.499], [5.551, 6.337, 9.741], [3.931, 3.467, 6.991], [6.352, 2.299, 7.09], [4.395, 0.877, 6.179], [0.125, 0.099, 5.023], [2.744, 9.601, 5.23], [8.681, 0.245, 11.393], [0.672, 2.58, 14.459], [9.46, 7.758, 5.81], [2.197, 0.597, 12.894], [7.792, 2.586, 6.437], [8.871, 6.288, 5.59], [9.535, 6.329, 11.723], [3.242, 2.869, 17.374], [8.261, 8.302, 10.54], [8.246, 1.367, 5.447], [4.668, 8.723, 11.429], [8.867, 2.793, 7.648], [2.049, 2.676, 11.344], [2.251, 5.004, 8.521], [7.91, 5.144, 7.971], [0.503, 7.152, 11.6], [3.472, 9.816, 8.002], [10.304, 9.634, 9.468], [3.783, 4.223, 19.712], [8.488, 5.515, 20.055], [1.529, 9.453, 23.974], [6.149, 7.66, 18.228], [9.454, 5.792, 16.126], [10.491, 8.767, 11.828], [1.735, 4.008, 19.166], [6.771, 5.955, 23.977], [3.329, 7.795, 18.476], [9.778, 4.051, 18.101], [1.843, 7.703, 22.158], [9.586, 9.458, 23.925], [9.583, 5.962, 23.932], [7.125, 2.06, 12.667], [1.768, 4.686, 16.489], [5.624, 0.705, 23.546], [4.373, 4.212, 21.964], [8.215, 5.958, 22.455], [5.448, 2.96, 19.697], [4.804, 7.487, 19.75], [4.373, 0.705, 21.959], [7.099, 4.207, 22.162], [8.345, 3.949, 16.201], [7.098, 0.706, 22.161], [3.065, 6.114, 20.38], [4.329, 5.965, 23.922], [3.846, 0.519, 18.396], [2.81, 9.449, 20.411], [5.627, 4.207, 23.549], [5.114, 0.909, 19.948], [7.097, 7.707, 22.164], [7.047, 4.215, 19.352], [1.846, 0.705, 22.157], [9.626, 0.707, 21.971], [9.585, 2.456, 23.926], [6.772, 9.457, 23.977], [1.844, 4.209, 22.152], [2.961, 9.454, 22.441], [4.33, 9.458, 23.914], [1.995, 0.593, 19.492], [3.362, 0.932, 16.41], [0.381, 0.705, 23.552], [9.625, 4.209, 21.972], [5.623, 7.706, 23.55], [7.077, 4.645, 14.908], [0.381, 4.206, 23.553], [6.999, 0.884, 19.334], [0.379, 7.704, 23.556], [8.392, 9.497, 20.288], [1.528, 5.952, 23.976], [5.619, 5.538, 19.915], [1.528, 2.459, 23.968], [0.59, 9.566, 19.287], [1.454, 0.731, 17.451], [9.05, 0.844, 19.782], [2.964, 5.956, 22.444], [8.213, 9.457, 22.453], [4.331, 2.457, 23.913], [10.38, 4.144, 20.043], [6.772, 2.456, 23.973], [0.368, 1.939, 19.609], [5.578, 9.384, 19.967], [8.216, 2.456, 22.452], [1.679, 7.704, 19.515], [2.962, 2.458, 22.439], [7.512, 5.271, 17.65], [8.447, 2.786, 20.305], [9.626, 7.704, 21.971], [0.332, 6.13, 19.705], [9.429, 6.361, 18.124], [10.498, 9.452, 17.264], [4.373, 7.705, 21.961], [4.112, 5.157, 17.894], [9.716, 7.223, 14.466], [5.763, 6.331, 16.339], [1.041, 3.034, 17.396], [7.192, 9.386, 18.509], [10.194, 3.084, 15.693], [7.039, 2.796, 17.39], [2.042, 9.338, 13.749], [3.576, 4.377, 12.702], [5.308, 3.357, 13.752], [8.742, 8.21, 17.535], [3.344, 8.792, 12.294], [7.495, 7.136, 12.874], [7.762, 1.771, 15.27], [0.661, 7.565, 17.697], [8.426, 0.854, 13.52], [8.015, 9.393, 13.975], [0.366, 9.11, 15.196], [6.694, 1.589, 10.563], [3.142, 2.182, 20.357], [9.11, 0.276, 17.862], [10.262, 1.467, 13.713]]}, "structure_after_r2SCAN": {"cell_angstrom": [10.5, 10.5, 29.0], "elements": "O O O O Si Si O Si Si Si Si O O Si O O O O Si O O O Si O O O Si Si O Si Si Si Si O O O O Si O O O Si O Si O O O O Si O O O O O O Si Si O Si O O O O O Si O O O O Si O O Hf O O O O O O O O O O O O O O Hf O Hf O Hf O O Hf O O O O O Hf Hf O Hf O O O O O Hf O Hf Hf Hf O Hf O Hf O Hf O O O O O O Hf Hf Hf O Hf O O O Hf Hf Hf O O O O Hf Hf O O La La Zr Zr O O Zr O La O O O O O Zr O O La O O O", "tags": "1110011010111111010010010010010001010111011110111000001101001110101001011121111211222112221122121211212122222221122212121212111222121121211211121111111111111111111111", "positions_angstrom": [[1.377, 4.987, 11.179], [0.969, 3.706, 13.463], [4.407, 1.573, 11.767], [1.158, 9.436, 7.1], [10.282, 9.322, 7.906], [3.199, 4.183, 16.649], [1.879, 1.876, 15.227], [3.871, 9.848, 6.414], [2.034, 3.917, 12.228], [7.702, 5.45, 6.366], [3.811, 0.144, 9.31], [4.744, 7.147, 10.84], [0.926, 6.965, 9.996], [9.379, 9.394, 10.776], [5.892, 9.081, 12.358], [1.174, 7.075, 13.052], [6.388, 6.367, 6.167], [3.061, 9.624, 15.216], [8.786, 3.986, 8.759], [4.925, 8.612, 6.244], [10.243, 4.64, 9.081], [4.45, 1.598, 8.736], [5.206, 7.167, 6.927], [5.028, 1.565, 15.644], [5.641, 7.363, 8.492], [8.546, 9.056, 5.326], [6.707, 8.344, 13.553], [4.771, 2.083, 7.223], [7.656, 3.997, 5.631], [1.092, 5.348, 9.621], [1.164, 9.407, 5.488], [3.706, 4.853, 7.823], [9.131, 0.048, 5.729], [4.82, 4.991, 9.066], [3.899, 6.18, 6.887], [7.978, 3.341, 9.972], [9.299, 10.493, 7.359], [8.034, 6.844, 11.305], [6.369, 10.275, 16.866], [4.125, 4.461, 15.384], [9.624, 7.906, 7.446], [2.822, 1.252, 11.615], [5.896, 7.785, 14.764], [6.495, 1.295, 16.385], [4.894, 9.777, 10.169], [0.422, 7.996, 5.08], [2.546, 0.404, 10.221], [6.984, 5.962, 10.444], [5.559, 6.315, 9.722], [3.931, 3.467, 6.991], [6.352, 2.299, 7.09], [4.395, 0.877, 6.179], [0.125, 0.099, 5.023], [2.744, 9.601, 5.23], [8.606, 0.178, 11.346], [0.598, 2.435, 14.408], [9.46, 7.758, 5.81], [2.127, 0.491, 12.853], [7.792, 2.586, 6.437], [8.871, 6.288, 5.59], [9.524, 6.264, 11.676], [3.12, 2.662, 17.315], [8.254, 8.233, 10.491], [8.246, 1.367, 5.447], [4.631, 8.67, 11.414], [8.867, 2.793, 7.648], [1.957, 2.578, 11.322], [2.251, 5.004, 8.521], [7.91, 5.144, 7.971], [0.471, 7.116, 11.589], [3.472, 9.816, 8.002], [10.293, 9.611, 9.468], [3.657, 3.989, 19.653], [8.369, 5.283, 19.983], [1.402, 9.222, 23.896], [6.065, 7.411, 18.19], [9.317, 5.575, 16.057], [10.447, 8.719, 11.816], [1.608, 3.786, 19.104], [6.645, 5.724, 23.899], [3.235, 7.566, 18.382], [9.647, 3.83, 18.031], [1.717, 7.472, 22.08], [9.46, 9.227, 23.847], [9.457, 5.731, 23.854], [7.076, 1.985, 12.628], [1.634, 4.478, 16.454], [5.498, 0.474, 23.468], [4.247, 3.982, 21.886], [8.089, 5.728, 22.377], [5.321, 2.724, 19.635], [4.691, 7.258, 19.685], [4.247, 0.475, 21.881], [6.973, 3.976, 22.083], [8.221, 3.736, 16.152], [6.972, 0.476, 22.083], [2.938, 5.892, 20.296], [4.203, 5.734, 23.844], [3.729, 0.298, 18.329], [2.693, 9.217, 20.328], [5.501, 3.976, 23.471], [5.001, 0.668, 19.884], [6.971, 7.476, 22.086], [6.913, 3.986, 19.296], [1.72, 0.474, 22.079], [9.499, 0.476, 21.893], [9.459, 2.226, 23.848], [6.646, 9.226, 23.899], [1.718, 3.978, 22.074], [2.835, 9.224, 22.363], [4.204, 9.227, 23.836], [1.877, 0.37, 19.431], [3.259, 0.732, 16.376], [0.255, 0.474, 23.474], [9.498, 3.978, 21.894], [5.497, 7.475, 23.472], [6.943, 4.437, 14.873], [0.255, 3.975, 23.475], [6.878, 0.652, 19.258], [0.252, 7.473, 23.478], [8.277, 9.267, 20.197], [1.401, 5.721, 23.897], [5.499, 5.308, 19.863], [1.402, 2.228, 23.89], [0.49, 9.334, 19.19], [1.336, 0.538, 17.384], [8.915, 0.63, 19.707], [2.838, 5.726, 22.366], [8.087, 9.226, 22.375], [4.204, 2.227, 23.835], [10.252, 3.93, 19.975], [6.646, 2.226, 23.895], [0.236, 1.714, 19.517], [5.462, 9.155, 19.892], [8.089, 2.226, 22.374], [1.575, 7.459, 19.399], [2.836, 2.227, 22.361], [7.386, 5.053, 17.588], [8.314, 2.565, 20.232], [9.5, 7.473, 21.893], [0.205, 5.912, 19.614], [9.288, 6.15, 18.065], [10.381, 9.253, 17.208], [4.247, 7.474, 21.883], [3.986, 4.941, 17.853], [9.658, 7.053, 14.485], [5.633, 6.136, 16.292], [0.911, 2.811, 17.351], [7.08, 9.162, 18.439], [10.087, 2.891, 15.629], [6.915, 2.578, 17.35], [1.95, 9.215, 13.693], [3.511, 4.274, 12.649], [5.182, 3.174, 13.735], [8.635, 8.0, 17.416], [3.268, 8.722, 12.205], [7.478, 7.056, 12.822], [7.657, 1.58, 15.237], [0.534, 7.342, 17.596], [8.36, 0.748, 13.484], [7.974, 9.296, 13.946], [0.281, 8.959, 15.143], [6.673, 1.58, 10.536], [3.01, 1.95, 20.282], [8.984, 0.062, 17.794], [10.201, 1.344, 13.611]]}, "run_times": ["melt and quench of 2 cells with the learned potential PET-MAD, 64 runs (166 atoms): 2,901 to 5,282 s each on 4 vCPUs (AMD EPYC, Intel Xeon).", "r²SCAN relaxation, 128 runs (166 atoms): 140 to 1,942 s each on 16 vCPUs (AMD EPYC, Intel Xeon).", "HSE06 single point, 4 runs (166 atoms): 425 to 568 s each on 16 vCPUs (AMD EPYC)."]}